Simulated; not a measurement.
{"formula": "Y2ZnPdO6", "space_group": "P2_1/c", "property": "band gap", "method": {"name": "HSE06, without phonons or spin–orbit coupling, but for the values that name the coupling", "program": "dft", "known_error": "We have no test on such crystals, and in our tests on nine compounds of Pd, Pt or Ir without moments, none an oxide, fluoride or chloride, HSE06 missed the measured gap by 0.3 eV on average, either way."}, "notes": ["If this gap lies between the filled and the empty d levels of Pd, excitations within that shell can absorb light far below it.", "Coordinates of k are in the reciprocal axes of the conventional cell."], "structure": {"cell": {"a": 5.298, "b": 5.687, "c": 9.269, "beta": 124.82}, "sites": [["Y", "4e", 0.2715, 0.0766, 0.749], ["Zn", "2a", 0, 0, 0], ["Pd", "2d", 0.5, 0, 0.5], ["O", "4e", 0.1323, 0.0454, 0.2529], ["O", "4e", 0.249, 0.6895, 0.0583], ["O", "4e", 0.3796, 0.1988, 0.0614]], "relaxed_in": "r²SCAN", "starting_structure": "a calculated one from the Alexandria database"}, "values": {"band_gap_eV": 3.1, "gap_type": "indirect, but nearly direct", "valence_top_at": "Γ", "conduction_bottom_at": "zone-boundary point k = (0.5, 0.5, −0.5)", "least_direct_gap_eV": 3.12, "least_direct_gap_at": "zone-boundary point k = (0.5, 0.5, −0.5)", "band_gap_with_spin_orbit_eV": 3.1}, "ground_state": {"method": "r²SCAN", "program": "dft", "energy_above_hull_meV_per_atom": 24, "band_gap_eV": 1.82, "magnetic_order": "none"}, "notes_on_the_results": {"notes": ["Spin–orbit coupling doesn't change the gap in r²SCAN on this structure, and so is taken not to change HSE06's.", "In r²SCAN the coupling makes the gap direct."]}, "run_times": {"this_property": ["HSE06 single point with band energies (20 atoms, 54 k-points, bands at 7 k-points): 39 s on 16 vCPUs (AMD EPYC).", "r²SCAN+SOC single point with band energies (20 atoms, 48 k-points, with a search for the band edges over many further k-points): 20 s on 16 vCPUs (AMD EPYC).", "Together these used 16 vCPU-minutes.", "Of these, the runs added for a study of the band edges with spin–orbit coupling (methods run: r²SCAN+SOC) used 5.3 vCPU-minutes.", "A calculation may also rest on runs that weren't added for it."]}}